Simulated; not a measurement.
{"material": "amorphous Al₀.₉Mg₀.₁O₁.₄₅ on monolayer MoSe₂", "family": "amorphous insulators on monolayer channels", "design": {"channel": "MoSe2", "host": "Al", "guest": "Mg", "share": 0.1, "nitrogen": 0}, "what": "one periodic stack of amorphous Al₀.₉Mg₀.₁O₁.₄₅ and monolayer MoSe₂, with two interfaces", "formula": "Al54Mg6Mo12H8O91Se24", "method": "A stack is periodic, with one perfect trigonal prismatic sheet of 12 formula units between the two faces of a film of the insulator. The film was melted and quenched alone by the learned potential PET-MAD, with every mass set to 25 u, and four hydrogens on each face, which extra anions balance (two H₂O in an oxide). Restraints kept it within 21 Å, the anions apart, and each hydrogen on an anion near its face. That potential, with D3's dispersion, laid the sheet on the film and set the stack's height. Then r²SCAN+rVV10 relaxed its atoms for up to about eight steps at Γ, and r²SCAN at one other k-point lined up the sheet and the film's middle by the potentials at their atoms. The insulator's edges are medians over 6 cells of the glass alone, which PET-MAD quenched and r²SCAN relaxed. They are from PBE0 with 1/ε∞ of exact exchange, in one snapshot of PET-MAD's zero-point and 300 K vibrations. The sheet is cut from the 2H crystal, as r²SCAN+rVV10 relaxes that. Its edges are the free sheet's in HSE06, each moved as spin–orbit coupling moves r²SCAN's. The code is our DFT code, but for the crystal, the spin–orbit shifts and the glass's ε∞, which are VASP's.", "check_against_measurements": {"summary": "This method failed its check, against 20 barriers for holes by photoemission on MoS₂ and WS₂ of one or more layers. A change of insulator was 1.31 eV off (root mean square), where 0.5 was allowed and predicting no change gives 1.28. The values were 1.0 eV off, and the worst, one each of TiO₂ and ZnO, 2.5 eV. Three changes of channel on silica were 0.95 eV off, against 0.57. Six conduction edges by internal photoemission were from 0.4 eV too low to 1.4 eV too high. These figures are from before hydrogen was tethered to the anions in the melt. The channel's gap, which the barrier for electrons subtracts, is unchecked, as are the density, the permittivity and the bonds.", "properties": {}}, "caveats": ["The barriers rest on the dipoles of the film's faces, which the potential and the assumed amount of hydrogen set, and the standard errors leave that out. The potential feels no long-range field, and nothing keeps a film unpolarised. So a stack's barriers are for the film's middle, between faces whose own can differ by 2 eV. An insulator that is grown on a sheet may meet it quite differently, and its screening of the sheet's gap isn't included.", "A stack has a gap if r²SCAN gives it over 0.3 eV at its one k-point. The others are averaged in, and the mean is unsound if they are the majority.", "By our own rule, a cell is partly crystallised if its cations' strongest Bragg peak is over half a perfect crystal's. Glassy ones have 0.15 to 0.4 of it, and some lie between.", "The hybrid's gaps of these glasses can miss those of real films by about 2 eV either way. Silica's is 9.9 eV against a measured 8.9 (Afanas'ev and Stesmans, 2000).", "The quick quench leaves defects in some films, such as molecules of water, or silicon with under four anions."], "this_stack": {"electron_barrier_ev": 2.15, "hole_barrier_ev": 3.134, "r2scan_gap_at_one_k_point_ev": 1.997}, "mean_of_all_stacks": {"electron_barrier_ev": 1.892, "hole_barrier_ev": 3.392, "percent_with_a_gap": 100.0}, "partly_crystallised": false, "strongest_bragg_peak_of_the_cations": 0.166, "closest_pair_across_without_hydrogen": {"atoms": "Se–O", "angstrom": 2.9}, "hydrogens_on_no_anion": 0, "oxygens_with_two_or_more_hydrogens": 0, "quench_ps": 15.0, "structure_from_learned_potential": {"lattice_angstrom": [[11.46, 0.0, 0.0], [-5.73, 9.924, 0.0], [0.0, 0.0, 25.577]], "sites_fractional": [["Mo", 0.1701, 0.6738, 0.0593], ["Se", 0.8365, 0.3381, 0.9955], ["Se", 0.8393, 0.3393, 0.1252], ["Mo", 0.3377, 0.0063, 0.0614], ["Se", 0.0022, 0.6725, 0.9955], ["Se", 0.0042, 0.6715, 0.1252], ["Mo", 0.1713, 0.1715, 0.061], ["Se", 0.837, 0.8381, 0.9968], ["Se", 0.8375, 0.8385, 0.1262], ["Mo", 0.3389, 0.505, 0.0599], ["Se", 0.0042, 0.1703, 0.9959], ["Se", 0.0051, 0.174, 0.1253], ["Mo", 0.5046, 0.838, 0.0612], ["Se", 0.1721, 0.5061, 0.9947], ["Se", 0.1721, 0.5085, 0.1214], ["Mo", 0.5044, 0.3378, 0.0611], ["Se", 0.1709, 0.0048, 0.9964], ["Se", 0.1707, 0.0056, 0.1261], ["Mo", 0.6711, 0.6708, 0.0617], ["Se", 0.3381, 0.3373, 0.9957], ["Se", 0.3374, 0.3389, 0.1253], ["Mo", 0.838, 0.0052, 0.0614], ["Se", 0.5064, 0.6714, 0.9969], ["Se", 0.5031, 0.6706, 0.126], ["Mo", 0.6712, 0.1717, 0.0611], ["Se", 0.3387, 0.8411, 0.9965], ["Se", 0.3367, 0.8376, 0.1254], ["Mo", 0.8374, 0.505, 0.0607], ["Se", 0.5046, 0.1715, 0.9965], ["Se", 0.5049, 0.172, 0.126], ["Mo", 0.0043, 0.8388, 0.0613], ["Se", 0.6707, 0.505, 0.9964], ["Se", 0.671, 0.504, 0.126], ["Mo", 0.0042, 0.3386, 0.0594], ["Se", 0.6718, 0.005, 0.9968], ["Se", 0.6706, 0.0045, 0.126], ["O", 0.9601, 0.281, 0.287], ["O", 0.3589, 0.8342, 0.7072], ["Al", 0.1278, 0.2093, 0.684], ["O", 0.6462, 0.639, 0.5946], ["O", 0.4883, 0.8694, 0.4598], ["Al", 0.2183, 0.0852, 0.7837], ["O", 0.7382, 0.56, 0.3801], ["Al", 0.5299, 0.5713, 0.6454], ["Al", 0.5331, 0.0527, 0.4725], ["O", 0.4194, 0.3192, 0.5453], ["O", 0.026, 0.9257, 0.8064], ["O", 0.4992, 0.9384, 0.8041], ["Al", 0.6608, 0.3749, 0.6367], ["O", 0.1259, 0.1477, 0.7482], ["Al", 0.8645, 0.3877, 0.7921], ["O", 0.0573, 0.038, 0.4081], ["Al", 0.4435, 0.5776, 0.7576], ["Al", 0.0428, 0.0902, 0.5422], ["Al", 0.7212, 0.661, 0.3318], ["O", 0.1414, 0.8498, 0.4615], ["Al", 0.6681, 0.0356, 0.7831], ["Al", 0.9218, 0.2924, 0.3554], ["O", 0.3192, 0.3168, 0.3739], ["O", 0.8935, 0.112, 0.3576], ["Al", 0.8321, 0.0423, 0.6338], ["O", 0.6921, 0.8811, 0.6322], ["Al", 0.787, 0.0132, 0.5037], ["O", 0.6682, 0.2919, 0.5805], ["O", 0.5452, 0.4259, 0.6585], ["Al", 0.3883, 0.354, 0.8148], ["Al", 0.7444, 0.9444, 0.3688], ["O", 0.5379, 0.7209, 0.7996], ["Al", 0.7423, 0.3592, 0.5108], ["O", 0.8408, 0.6795, 0.2853], ["Mg", 0.9312, 0.0192, 0.7494], ["O", 0.8452, 0.3843, 0.7181], ["O", 0.972, 0.1391, 0.4923], ["Mg", 0.5384, 0.8776, 0.6704], ["Mg", 0.5377, 0.5227, 0.5354], ["O", 0.7511, 0.2554, 0.362], ["Al", 0.9706, 0.1363, 0.423], ["Al", 0.5697, 0.1485, 0.3512], ["Al", 0.8481, 0.6124, 0.5748], ["Al", 0.1627, 0.4998, 0.391], ["O", 0.3905, 0.4503, 0.256], ["Mg", 0.0159, 0.3273, 0.5842], ["O", 0.4016, 0.7793, 0.5557], ["O", 0.1093, 0.986, 0.527], ["O", 0.0313, 0.0572, 0.2756], ["O", 0.1111, 0.3472, 0.6601], ["O", 0.4933, 0.0587, 0.4064], ["O", 0.8239, 0.5277, 0.6358], ["O", 0.0562, 0.6104, 0.2663], ["O", 0.4516, 0.7454, 0.2671], ["Al", 0.4198, 0.7867, 0.4008], ["Al", 0.3106, 0.3127, 0.5953], ["Al", 0.3045, 0.9321, 0.3268], ["Al", 0.2384, 0.1515, 0.3944], ["O", 0.5398, 0.5864, 0.333], ["Al", 0.2386, 0.7518, 0.6578], ["O", 0.5273, 0.4115, 0.863], ["O", 0.26, 0.9608, 0.7772], ["O", 0.0504, 0.3164, 0.4061], ["Al", 0.0012, 0.8033, 0.5126], ["O", 0.7724, 0.9724, 0.8003], ["Al", 0.4664, 0.2927, 0.483], ["O", 0.4791, 0.0079, 0.3042], ["Al", 0.7497, 0.814, 0.5806], ["O", 0.6787, 0.8361, 0.5202], ["O", 0.2724, 0.5318, 0.7365], ["Al", 0.2016, 0.5209, 0.7998], ["Al", 0.5565, 0.8998, 0.2931], ["O", 0.9522, 0.6644, 0.7405], ["Al", 0.9104, 0.7635, 0.774], ["O", 0.7282, 0.5137, 0.5255], ["Al", 0.5066, 0.7728, 0.5082], ["Al", 0.1294, 0.7359, 0.4129], ["O", 0.7879, 0.9991, 0.4347], ["Mg", 0.4251, 0.3364, 0.3085], ["O", 0.6674, 0.0474, 0.7126], ["Al", 0.005, 0.7226, 0.2973], ["O", 0.8793, 0.0019, 0.5698], ["O", 0.8233, 0.8247, 0.7371], ["O", 0.7346, 0.9848, 0.2879], ["Al", 0.9287, 0.5505, 0.6934], ["O", 0.5818, 0.2349, 0.4835], ["O", 0.2926, 0.2364, 0.6595], ["Al", 0.6707, 0.1387, 0.5832], ["O", 0.1419, 0.2339, 0.5765], ["Al", 0.383, 0.9151, 0.5764], ["Al", 0.9475, 0.851, 0.4009], ["O", 0.0301, 0.4363, 0.8048], ["Al", 0.1713, 0.0424, 0.2817], ["O", 0.6769, 0.0818, 0.5172], ["Al", 0.3339, 0.8655, 0.7716], ["O", 0.2595, 0.1898, 0.8448], ["Mg", 0.4363, 0.5002, 0.403], ["O", 0.5662, 0.8618, 0.3612], ["O", 0.8032, 0.8252, 0.364], ["Al", 0.3235, 0.5975, 0.5707], ["O", 0.5827, 0.2468, 0.6874], ["O", 0.769, 0.6948, 0.8212], ["O", 0.3877, 0.0026, 0.5179], ["O", 0.3783, 0.4869, 0.6061], ["O", 0.3187, 0.4639, 0.8185], ["O", 0.3149, 0.1565, 0.4554], ["O", 0.2349, 0.8546, 0.6106], ["O", 0.1531, 0.5055, 0.5514], ["Al", 0.1943, 0.5139, 0.6772], ["O", 0.5317, 0.4867, 0.7733], ["O", 0.8251, 0.185, 0.614], ["O", 0.3806, 0.2366, 0.763], ["O", 0.7363, 0.2105, 0.7877], ["O", 0.3444, 0.6098, 0.4099], ["O", 0.4285, 0.5993, 0.5147], ["O", 0.5297, 0.0092, 0.6135], ["O", 0.0924, 0.5947, 0.676], ["O", 0.9014, 0.3792, 0.5264], ["O", 0.5662, 0.3012, 0.343], ["O", 0.7755, 0.4569, 0.8182], ["O", 0.2395, 0.5186, 0.3233], ["Al", 0.9138, 0.1062, 0.2878], ["O", 0.5483, 0.4655, 0.4569], ["Al", 0.2499, 0.0054, 0.4914], ["O", 0.3066, 0.6478, 0.6365], ["O", 0.2801, 0.8042, 0.3734], ["O", 0.4987, 0.8004, 0.9006], ["O", 0.5225, 0.6573, 0.6984], ["Al", 0.0461, 0.5338, 0.5104], ["Al", 0.405, 0.5885, 0.2934], ["Al", 0.4529, 0.7836, 0.8369], ["Al", 0.7243, 0.3969, 0.3784], ["Al", 0.7116, 0.7984, 0.7889], ["O", 0.9987, 0.6525, 0.5357], ["Al", 0.7423, 0.5633, 0.4527], ["Al", 0.4426, 0.2806, 0.6997], ["O", 0.0249, 0.7638, 0.368], ["O", 0.3207, 0.1779, 0.2552], ["O", 0.1093, 0.5893, 0.4438], ["O", 0.1555, 0.453, 0.2252], ["Al", 0.7042, 0.217, 0.7179], ["O", 0.0128, 0.4746, 0.35], ["O", 0.877, 0.7461, 0.4584], ["O", 0.2624, 0.0585, 0.3446], ["O", 0.7881, 0.4357, 0.4435], ["Al", 0.6666, 0.5156, 0.8183], ["O", 0.286, 0.7056, 0.8117], ["O", 0.8871, 0.7796, 0.5666], ["O", 0.9614, 0.0776, 0.6752], ["Al", 0.0879, 0.4671, 0.2855], ["O", 0.1616, 0.8784, 0.2793], ["H", 0.0921, 0.3733, 0.2068], ["H", 0.3064, 0.4146, 0.2367], ["H", 0.0966, 0.6457, 0.2326], ["H", 0.3209, 0.2114, 0.2206], ["H", 0.0129, 0.9189, 0.8437], ["H", 0.4779, 0.8542, 0.9232], ["H", 0.1919, 0.19, 0.867], ["H", 0.534, 0.3582, 0.8904]]}, "structure_after_r2scan": {"lattice_angstrom": [[11.46, 0.0, 0.0], [-5.73, 9.924, 0.0], [0.0, 0.0, 25.577]], "sites_fractional": [["Mo", 0.2674, 0.7531, 0.0612], ["Se", 0.934, 0.42, 0.9964], ["Se", 0.9335, 0.4198, 0.1261], ["Mo", 0.4344, 0.0881, 0.0618], ["Se", 0.1002, 0.7531, 0.9965], ["Se", 0.1006, 0.7523, 0.1265], ["Mo", 0.2676, 0.2535, 0.061], ["Se", 0.9338, 0.9192, 0.9966], ["Se", 0.934, 0.9199, 0.127], ["Mo", 0.4352, 0.588, 0.0609], ["Se", 0.1004, 0.2533, 0.9963], ["Se", 0.1008, 0.2525, 0.1257], ["Mo", 0.6018, 0.9196, 0.0619], ["Se", 0.2671, 0.5862, 0.9962], ["Se", 0.2697, 0.5886, 0.126], ["Mo", 0.6009, 0.4202, 0.0613], ["Se", 0.2669, 0.0862, 0.9965], ["Se", 0.267, 0.0869, 0.1263], ["Mo", 0.7678, 0.7531, 0.0621], ["Se", 0.4341, 0.4205, 0.9961], ["Se", 0.4343, 0.4205, 0.1259], ["Mo", 0.9336, 0.0859, 0.0614], ["Se", 0.6035, 0.7541, 0.9966], ["Se", 0.6008, 0.7526, 0.1271], ["Mo", 0.7671, 0.2529, 0.0614], ["Se", 0.4354, 0.9226, 0.9979], ["Se", 0.434, 0.9199, 0.1267], ["Mo", 0.9334, 0.5862, 0.0614], ["Se", 0.6007, 0.2536, 0.9963], ["Se", 0.601, 0.2541, 0.1267], ["Mo", 0.1003, 0.9196, 0.0617], ["Se", 0.7673, 0.587, 0.9964], ["Se", 0.7669, 0.5857, 0.1268], ["Mo", 0.1016, 0.4211, 0.0615], ["Se", 0.7672, 0.086, 0.9965], ["Se", 0.768, 0.0868, 0.1268], ["O", 0.9415, 0.2662, 0.2856], ["O", 0.3374, 0.8143, 0.7077], ["Al", 0.106, 0.1893, 0.6843], ["O", 0.6245, 0.6206, 0.5945], ["O", 0.4668, 0.8507, 0.4595], ["Al", 0.1975, 0.0661, 0.7839], ["O", 0.7165, 0.5432, 0.3797], ["Al", 0.5093, 0.5531, 0.6455], ["Al", 0.5125, 0.0348, 0.4722], ["O", 0.3986, 0.3001, 0.5454], ["O", 0.0052, 0.9059, 0.8069], ["O", 0.4761, 0.916, 0.8062], ["Al", 0.6392, 0.356, 0.6367], ["O", 0.104, 0.1269, 0.7482], ["Al", 0.8426, 0.3674, 0.7922], ["O", 0.035, 0.0202, 0.4078], ["Al", 0.4223, 0.5585, 0.7575], ["Al", 0.0222, 0.0724, 0.5415], ["Al", 0.6978, 0.6437, 0.3316], ["O", 0.1202, 0.8315, 0.4613], ["Al", 0.6445, 0.0154, 0.7847], ["Al", 0.9012, 0.2765, 0.3544], ["O", 0.2968, 0.2993, 0.3741], ["O", 0.8722, 0.0962, 0.3568], ["Al", 0.8121, 0.0234, 0.633], ["O", 0.6719, 0.8627, 0.6319], ["Al", 0.7659, 0.9951, 0.5031], ["O", 0.6476, 0.2735, 0.5806], ["O", 0.5241, 0.4072, 0.6588], ["Al", 0.3671, 0.3347, 0.815], ["Al", 0.7227, 0.9285, 0.3679], ["O", 0.516, 0.701, 0.8001], ["Al", 0.7217, 0.3412, 0.5102], ["O", 0.8178, 0.6649, 0.2849], ["Mg", 0.9085, 0.0007, 0.7496], ["O", 0.8231, 0.3641, 0.7183], ["O", 0.9509, 0.1208, 0.4915], ["Mg", 0.5176, 0.8577, 0.6707], ["Mg", 0.5167, 0.5035, 0.5355], ["O", 0.7306, 0.2397, 0.3608], ["Al", 0.9484, 0.1196, 0.4222], ["Al", 0.5487, 0.1319, 0.3508], ["Al", 0.8276, 0.5938, 0.5745], ["Al", 0.1408, 0.483, 0.3898], ["O", 0.3677, 0.4331, 0.2552], ["Mg", 0.9944, 0.3088, 0.5829], ["O", 0.3815, 0.7604, 0.5556], ["O", 0.0876, 0.967, 0.5269], ["O", 0.0105, 0.0416, 0.2759], ["O", 0.0892, 0.3268, 0.6599], ["O", 0.4742, 0.0421, 0.4062], ["O", 0.8028, 0.5086, 0.6356], ["O", 0.032, 0.5965, 0.2667], ["O", 0.4313, 0.7283, 0.2662], ["Al", 0.3979, 0.7696, 0.4003], ["Al", 0.289, 0.2939, 0.5951], ["Al", 0.2831, 0.9151, 0.3264], ["Al", 0.2169, 0.1343, 0.3949], ["O", 0.5159, 0.5665, 0.3325], ["Al", 0.2171, 0.7321, 0.6582], ["O", 0.5072, 0.3908, 0.8625], ["O", 0.2404, 0.9422, 0.778], ["O", 0.0288, 0.2998, 0.4056], ["Al", 0.9799, 0.7848, 0.5123], ["O", 0.7497, 0.9529, 0.8015], ["Al", 0.4455, 0.2738, 0.4831], ["O", 0.4572, 0.9908, 0.3037], ["Al", 0.7289, 0.7952, 0.5801], ["O", 0.6581, 0.8177, 0.5194], ["O", 0.2512, 0.5111, 0.7361], ["Al", 0.1796, 0.4993, 0.7995], ["Al", 0.535, 0.8828, 0.2925], ["O", 0.9297, 0.6462, 0.7396], ["Al", 0.8885, 0.7446, 0.7741], ["O", 0.7073, 0.4952, 0.5254], ["Al", 0.4854, 0.7537, 0.5077], ["Al", 0.1068, 0.7183, 0.4122], ["O", 0.7659, 0.9826, 0.434], ["Mg", 0.4061, 0.3234, 0.3092], ["O", 0.6434, 0.0266, 0.7141], ["Al", 0.9822, 0.7089, 0.2969], ["O", 0.8585, 0.9838, 0.5691], ["O", 0.8018, 0.8071, 0.7377], ["O", 0.7132, 0.9697, 0.2874], ["Al", 0.9069, 0.5307, 0.6933], ["O", 0.5609, 0.2164, 0.4839], ["O", 0.2707, 0.2178, 0.6595], ["Al", 0.6495, 0.1201, 0.5831], ["O", 0.1213, 0.2167, 0.5753], ["Al", 0.3619, 0.8957, 0.5762], ["Al", 0.9245, 0.8341, 0.4006], ["O", 0.0078, 0.4137, 0.8051], ["Al", 0.1505, 0.0271, 0.283], ["O", 0.6561, 0.0637, 0.517], ["Al", 0.312, 0.8446, 0.7722], ["O", 0.2382, 0.1707, 0.8449], ["Mg", 0.4137, 0.4822, 0.4038], ["O", 0.5442, 0.8444, 0.3605], ["O", 0.7796, 0.8077, 0.3641], ["Al", 0.3025, 0.5787, 0.5704], ["O", 0.561, 0.2275, 0.6875], ["O", 0.747, 0.6752, 0.8212], ["O", 0.3664, 0.983, 0.5176], ["O", 0.3578, 0.4683, 0.606], ["O", 0.2975, 0.4444, 0.8188], ["O", 0.2933, 0.1381, 0.4558], ["O", 0.2145, 0.8351, 0.6107], ["O", 0.1326, 0.4871, 0.5504], ["Al", 0.1729, 0.4936, 0.6769], ["O", 0.5106, 0.4678, 0.7732], ["O", 0.804, 0.1657, 0.6137], ["O", 0.3589, 0.2179, 0.7629], ["O", 0.7132, 0.1908, 0.7885], ["O", 0.3221, 0.5923, 0.4089], ["O", 0.4078, 0.5802, 0.5142], ["O", 0.5088, 0.9896, 0.613], ["O", 0.0708, 0.5741, 0.6764], ["O", 0.8806, 0.3609, 0.5256], ["O", 0.545, 0.2847, 0.3429], ["O", 0.7555, 0.4392, 0.8174], ["O", 0.2164, 0.5018, 0.3218], ["Al", 0.8926, 0.0909, 0.2872], ["O", 0.5271, 0.4466, 0.4568], ["Al", 0.2287, 0.9866, 0.4914], ["O", 0.2847, 0.6281, 0.6363], ["O", 0.2581, 0.7867, 0.3729], ["O", 0.4509, 0.7571, 0.9031], ["O", 0.5018, 0.6394, 0.6985], ["Al", 0.0255, 0.5157, 0.5098], ["Al", 0.3815, 0.571, 0.2926], ["Al", 0.4265, 0.7582, 0.8376], ["Al", 0.7035, 0.3805, 0.3777], ["Al", 0.6896, 0.7796, 0.7896], ["O", 0.9776, 0.6338, 0.5352], ["Al", 0.7214, 0.5458, 0.4524], ["Al", 0.4206, 0.2613, 0.6997], ["O", 0.0024, 0.7477, 0.3678], ["O", 0.3019, 0.1622, 0.2578], ["O", 0.0878, 0.572, 0.4431], ["O", 0.133, 0.4545, 0.2219], ["Al", 0.6814, 0.1965, 0.7186], ["O", 0.9911, 0.4584, 0.3493], ["O", 0.8552, 0.7285, 0.4581], ["O", 0.2402, 0.0398, 0.3458], ["O", 0.7663, 0.4178, 0.443], ["Al", 0.6452, 0.4961, 0.8178], ["O", 0.2615, 0.6837, 0.8108], ["O", 0.8657, 0.7607, 0.5662], ["O", 0.9397, 0.058, 0.6751], ["Al", 0.065, 0.4535, 0.2841], ["O", 0.1403, 0.8635, 0.2792], ["H", 0.0756, 0.3749, 0.2021], ["H", 0.2863, 0.3973, 0.2345], ["H", 0.0749, 0.6327, 0.2333], ["H", 0.307, 0.1901, 0.222], ["H", 0.9962, 0.8983, 0.8444], ["H", 0.412, 0.7987, 0.9241], ["H", 0.1718, 0.1698, 0.868], ["H", 0.5141, 0.3378, 0.8901]]}, "definitions": "The barrier for holes is the channel's valence edge less the insulator's, and that for electrons is the insulator's conduction edge less the channel's. By our own rule, the glass's valence edge passes over one filled level for every 20 anions, which in oxides usually puts it 0.2 to 0.7 eV under the highest, and with nitrogen can put it further. Its conduction edge passes over up to as many empty levels that are spread over fewer than ten atoms.", "run_times": ["r²SCAN and HSE06 on the channel in our DFT code, 2 runs (3 to 12 atoms): 10 to 58 s each on 16 vCPUs (AMD EPYC).", "melt, quench and vibrations of the glass with PET-MAD, 6 runs (125 atoms): 3,907 to 4,171 s each on 4 vCPUs (AMD EPYC).", "r²SCAN relaxation of the glass in our DFT code, 6 runs (125 atoms): 93 to 195 s each on 16 vCPUs (AMD EPYC).", "levels of the glass in our DFT code, once with HSE06 and twice with dielectric-dependent PBE0, 6 runs (125 atoms): 194 to 330 s each on 16 vCPUs (AMD EPYC).", "melt and quench of the film with PET-MAD, 16 runs (159 atoms): 2,422 to 4,992 s each on 4 vCPUs (AMD EPYC).", "relaxation of the sheet on the film with PET-MAD and D3, 16 runs (195 atoms): 284 to 959 s each on 4 vCPUs (AMD EPYC, Intel Xeon).", "r²SCAN+rVV10 relaxation of the stack in our DFT code, 16 runs (195 atoms): 62 to 202 s each on 16 vCPUs (AMD EPYC, Intel Xeon)."]}